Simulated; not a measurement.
{"molecule": "NbBr", "what": "How niobium monobromide ionises, takes up an electron and breaks into ions, in the gas", "formula": "BrNb", "about": "Each species is calculated as one molecule in vacuum, in its lowest form found. Molecules are chosen to fill series, and some have never been made.", "series": ["The ions of MBr, in the gas", "The ions of NbX, in the gas", "The ions of NbOₙBr, in the gas", "The ions of NbBrₙ, in the gas", "Ions by the loss of Br from MBr, in the gas", "Ions by the loss of X from NbX, in the gas", "Ions by the loss of Br from NbOₙBr, in the gas", "Ions by the loss of Br from NbBrₙ, in the gas"], "method": {"program": "PySCF 2.15.1, with density fitting. Our own code converges most of its orbitals, by direct minimisation, moves the atoms, and does some of its sums in a faster order.", "structures": "Relaxed in ωB97X-D3(BJ) and def2-TZVP (def2-SVP on C and H past 12 atoms), with core potentials beyond Kr, and with diffuse s and p functions for an anion. Differences of its forces gave the harmonic vibrations. Hirshfeld's charges and spins rest on spherical, spin-restricted Hartree–Fock atoms in their ground configurations, with fractional fillings.", "search": "A neutral's shapes, conformers and spins were searched with the learned potential OrbMol-v2, and then with DFT. Each ion was relaxed in its likely spins, first in def2-SVP, from the neutral's structure, from forms that the potential proposed and, with up to 8 atoms, from stretched and bent ones. It's the lowest form that any start reached, even if its bonds changed. Other isomers weren't searched for, and may lie lower.", "energies": "Differences of single points on those structures, with all electrons and scalar relativity (X2C), in x2c-TZVPPall with diffuse s, p and d functions (on H, x2c-TZVPall with a diffuse s). Each electronic state is the lowest found in ωB97X-D3(BJ), and the other methods start from it. Open shells are unrestricted, and so is a singlet where that was found to lower it. The main method is ωB97M-V, whose VV10 term is added after convergence, and B2GP-PLYP is a double hybrid. Each species has the spin that is lowest in ωB97M-V, unless all three other functionals put another lower. PBE0, and r²SCAN more so, tend to spread a hole or an extra electron too widely, which makes such ions too stable. An anion counts only if it holds its electron, in ωB97M-V and at its own structure, since the energy of one that doesn't depends on the basis.", "CCSD(T)": "On BHandHLYP's determinant of the same state, in x2c-QZVPPall with diffuse s to f functions (on H, x2c-TZVPPall with diffuse s and p). The empty orbitals are cut to the natural ones with fillings over about 10⁻⁴, and MP2 adds the rest. The valence is correlated, with the outer core of groups 1 to 12 and the filled d shell of groups 13 and 14. It isn't extrapolated to a complete basis.", "shared_terms": "Every method's value includes the same spin–orbit shift, from two-component X2C with Boettger's screening, in a split-valence basis, with 30% exact and 70% non-collinear Slater exchange, whose spin part is scaled where a transition metal's spin would otherwise change. In tests that scaling itself lowered a state by up to 0.14 eV (2% of an ionisation energy), and which states had it isn't recorded. The shift can also miss much of a degenerate level's lowering, which matters most in small radicals of heavy metals. Adiabatic values and thresholds are for 0 K, with the same unscaled zero-point energies. Vertical ones have none. An affinity is positive where the anion lies below the neutral.", "neutrals_whose_search_was_refined_in_PBE0-D3(BJ)_in_dft": ["NbBr"]}, "checks_against_measurements": ["On 24 measured vertical ionisation energies of transition metals' compounds (d⁰ and d¹⁰ halides and oxides, metallocenes and two carbonyls), ωB97M-V is off by a mean of 0.22 eV (2.3%), which passes the limit of 5% that was set beforehand, as do its trends. It had no case like this one, so this counts as unchecked.", "On 23 measured adiabatic ionisation energies of transition metals' compounds (small oxides, carbonyls, Cp compounds and three monofluorides), ωB97M-V is off by a mean of 0.22 eV (2.9%), which passes the limit of 5% that was set beforehand, as do its trends. It had no case like this one, so this counts as unchecked.", "On 36 measured adiabatic electron affinities of transition metals' compounds (mostly oxides and carbonyls, with only two halides), ωB97M-V is off by a mean of 0.20 eV (9.8%), which passes the limit of 12% that was set beforehand, as do its trends. It had no case like this one, so this counts as unchecked.", "On 14 measured vertical detachment energies (two thirds of them of metal halides' closed-shell anions), ωB97M-V is off by a mean of 0.13 eV (2.7%), but that is too few to judge. It gave no value for 1 more. Its mean signed error is -2.0%, and its largest is 0.22 eV. Its differences between related molecules are 17% off, and 5 of the 5 that are clearly not zero have the right sign. The other methods' mean errors are PBE0-D3(BJ) 11.1% on 14, r²SCAN-D4 15.0% on 14, B2GP-PLYP-D3(BJ) 5.4% on 14, CCSD(T) 1.2% on 14.", "On 16 measured thresholds of dissociative ionisation (of halomethanes, three hydrides and three carbonyls), ωB97M-V is off by a mean of 0.25 eV (2.1%), which passes the limit of 3% that was set beforehand, as do its trends. It had no case like this one, so this counts as unchecked.", "Vertical affinities and the other thresholds have no check of their own."], "check_of_the_search": "120 of these molecules, of up to 25 atoms, were drawn at random and calculated again from other starts, with twice the search. Of 63 main-group ones, 59 kept their ionisation energies and adiabatic affinity within 0.05 eV (about 0.5% of an ionisation energy), and in 1 a value changed by over 0.2 eV or only one search found the ion. Of 57 with a transition metal, 54 kept their ionisation energies and adiabatic affinity within 0.05 eV (about 0.5% of an ionisation energy), and in none a value changed by over 0.2 eV or only one search found the ion.", "check_in_a_second_code": "Psi4 1.11 repeated ωB97M-V's single points for 56 small molecules drawn at random, from its own first guess and with no search for the electronic state. Of 99 adiabatic ionisation energies and affinities, 88 agree within 0.02 eV (about 0.2% of an ionisation energy, or 1% of an affinity), and 9 differ by over 0.1 eV. In 8 of those Psi4's total energies are the higher, as they would be if it stopped in a higher state. The median difference is 0.3 meV. ", "doubts": ["One determinant may give only part of the spin–orbit lowering of the free Nb⁺, so thresholds that produce it may be too high.", "One determinant may give only part of the spin–orbit lowering of the free Nb⁻, so thresholds that produce it may be too high.", "Some of these results are doubtful; see the notes after them."], "ionisation": {"vertical_ionisation_energy": {"eV": {"ωB97M-V": 7.22, "PBE0-D3(BJ)": 7.29, "r²SCAN-D4": 7.29, "B2GP-PLYP-D3(BJ)": 7.14, "CCSD(T)": 7.18}, "agreement": "They agree on its sign, and span 0.15 eV (2% of ωB97M-V's).", "of_which_eV": {"spin–orbit": 0.01}}, "adiabatic_ionisation_energy": {"eV": {"ωB97M-V": 7.12, "PBE0-D3(BJ)": 7.18, "r²SCAN-D4": 7.22, "B2GP-PLYP-D3(BJ)": 7.03, "CCSD(T)": 7.07}, "agreement": "They agree on its sign, and span 0.19 eV (3% of ωB97M-V's).", "of_which_eV": {"zero-point": 0.0, "spin–orbit": 0.02}}, "the_ion's_relaxation_from_the_neutral's_structure_in_ωB97M-V_eV": -0.1, "the_orbital_that_is_emptied_in_ωB97M-V": {"percent_on": {"Nb 4d": 81, "Br 4p": 14, "beyond the free atoms' filled and partly filled shells": 5}, "rms_radius_Å": 1.5, "without_that_electron_it_is_a": "quartet"}}, "attachment": {"vertical_electron_affinity": {"eV": {"ωB97M-V": 0.98, "PBE0-D3(BJ)": 1.1, "r²SCAN-D4": 1.15, "B2GP-PLYP-D3(BJ)": 0.94, "CCSD(T)": 1.06}, "agreement": "They agree on its sign, and span 0.21 eV (21% of ωB97M-V's).", "of_which_eV": {"spin–orbit": -0.03}}, "adiabatic_electron_affinity": {"eV": {"ωB97M-V": 1.12, "PBE0-D3(BJ)": 1.2, "r²SCAN-D4": 1.25, "B2GP-PLYP-D3(BJ)": 1.06, "CCSD(T)": 1.18}, "agreement": "They agree on its sign, and span 0.19 eV (17% of ωB97M-V's).", "of_which_eV": {"zero-point": 0.01, "spin–orbit": -0.03}}, "anion's_vertical_detachment_energy": {"eV": {"ωB97M-V": 1.22, "PBE0-D3(BJ)": 1.34, "r²SCAN-D4": 1.38, "B2GP-PLYP-D3(BJ)": 1.19, "CCSD(T)": 1.3}, "agreement": "They agree on its sign, and span 0.19 eV (16% of ωB97M-V's).", "of_which_eV": {"spin–orbit": -0.02}}, "the_ion's_relaxation_from_the_neutral's_structure_in_ωB97M-V_eV": -0.13, "the_extra_electron's_orbital_in_the_relaxed_anion_in_ωB97M-V": {"percent_on": {"Nb 4d": 86, "Br 4p": 6, "beyond the free atoms' filled and partly filled shells": 7}, "rms_radius_Å": 1.6, "without_that_electron_it_is_a": "quintet"}}, "breaking": {"a_threshold_is": "The least energy that an electron has to bring, for two parts at rest in their lowest forms. An ion can appear later than that, since no barrier or rate of breaking is calculated, and attachment happens only at the molecule's resonances, which aren't calculated either. A negative threshold means that the step gives out energy. To break a bond into neutrals or an ion pair, an electron usually has to excite the molecule first, which can take several eV more than the energy given. Only the breaks that are listed were calculated, and another, such as one within a ligand or the loss of H2 or HX, may need less.", "breaks": [{"parts": [{"species": "Nb", "name": "niobium atom", "spins": {"Nb": "sextet", "Nb⁺": "quintet", "Nb⁻": "quintet"}, "in_ωB97M-V_eV": {"adiabatic ionisation energy": 6.59, "adiabatic electron affinity": 0.7}}, {"species": "Br", "name": "bromine atom", "spins": {"Br": "doublet", "Br⁺": "triplet", "Br⁻": "singlet"}, "in_ωB97M-V_eV": {"adiabatic ionisation energy": 11.71, "adiabatic electron affinity": 3.23}}], "thresholds": [{"bond dissociation energy at 0 K": "NbBr → Nb + Br", "eV": {"ωB97M-V": 3.83, "PBE0-D3(BJ)": 3.86, "r²SCAN-D4": 3.91, "B2GP-PLYP-D3(BJ)": 4.01, "CCSD(T)": 3.89}, "agreement": "They agree on its sign, and span 0.18 eV (5% of ωB97M-V's).", "of_which_eV": {"zero-point": -0.02, "spin–orbit": -0.13}}, {"dissociative ionisation": "e⁻ + NbBr → Nb⁺ + Br + 2 e⁻", "eV": {"ωB97M-V": 10.42, "PBE0-D3(BJ)": 10.73, "r²SCAN-D4": 10.99, "B2GP-PLYP-D3(BJ)": 10.67, "CCSD(T)": 10.65}, "agreement": "They agree on its sign, and span 0.57 eV (5% of ωB97M-V's).", "of_which_eV": {"zero-point": -0.02, "spin–orbit": -0.14}, "dissociation_energy_of_NbBr⁺_into_these_in_ωB97M-V_eV": 3.3}, {"dissociative ionisation": "e⁻ + NbBr → Nb + Br⁺ + 2 e⁻", "eV": {"ωB97M-V": 15.54, "PBE0-D3(BJ)": 15.61, "r²SCAN-D4": 15.73, "B2GP-PLYP-D3(BJ)": 15.68, "CCSD(T)": 15.56}, "agreement": "They agree on its sign, and span 0.19 eV (1% of ωB97M-V's).", "of_which_eV": {"zero-point": -0.02, "spin–orbit": -0.18}, "dissociation_energy_of_NbBr⁺_into_these_in_ωB97M-V_eV": 8.42}, {"dissociative attachment": "e⁻ + NbBr → Nb⁻ + Br", "eV": {"ωB97M-V": 3.13, "PBE0-D3(BJ)": 3.37, "r²SCAN-D4": 3.45, "B2GP-PLYP-D3(BJ)": 3.33, "CCSD(T)": 3.04}, "agreement": "They agree on its sign, and span 0.41 eV (13% of ωB97M-V's).", "of_which_eV": {"zero-point": -0.02, "spin–orbit": -0.13}, "dissociation_energy_of_NbBr⁻_into_these_in_ωB97M-V_eV": 4.24}, {"dissociative attachment": "e⁻ + NbBr → Nb + Br⁻", "eV": {"ωB97M-V": 0.6, "PBE0-D3(BJ)": 0.59, "r²SCAN-D4": 0.59, "B2GP-PLYP-D3(BJ)": 0.77, "CCSD(T)": 0.63}, "agreement": "They agree on its sign, and span 0.18 eV (30% of ωB97M-V's).", "of_which_eV": {"zero-point": -0.02, "spin–orbit": 0.03}, "dissociation_energy_of_NbBr⁻_into_these_in_ωB97M-V_eV": 1.72}, {"ion pair": "e⁻ + NbBr → Nb⁺ + Br⁻ + e⁻", "eV": {"ωB97M-V": 7.19, "PBE0-D3(BJ)": 7.47, "r²SCAN-D4": 7.66, "B2GP-PLYP-D3(BJ)": 7.44, "CCSD(T)": 7.39}, "agreement": "They agree on its sign, and span 0.47 eV (7% of ωB97M-V's).", "of_which_eV": {"zero-point": -0.02, "spin–orbit": 0.01}}]}], "notes": ["In ωB97M-V the lowest dissociative ionisation here is e⁻ + NbBr → Nb⁺ + Br + 2 e⁻, at 10.42 eV. It's the lowest in the other methods too.", "In ωB97M-V the lowest dissociative attachment here is e⁻ + NbBr → Nb + Br⁻, at 0.60 eV. It's the lowest in the other methods too."]}, "structures": [{"species": "NbBr", "spin": "quintet", "⟨S²⟩_in_ωB97M-V": 6.01, "spins_relaxed": ["triplet", "quintet"], "in_ωB97X-D3(BJ)": {"parts": [{"part": "Nb", "count": 1, "Hirshfeld_charge_e": 0.27, "Hirshfeld_spin": 3.91}, {"part": "Br", "count": 1, "distances_Å": {"Nb–Br": 2.441}, "Hirshfeld_charge_e": -0.27, "Hirshfeld_spin": 0.09}], "zero_point_energy_eV": 0.018, "harmonic_wavenumbers_cm⁻¹": "286", "atoms_Å": "Nb 0.000 0.000 0.000; Br -1.457 -1.891 -0.509"}}, {"species": "NbBr⁺", "spin": "quartet", "⟨S²⟩_in_ωB97M-V": 3.77, "spins_relaxed": ["doublet", "quartet", "sextet"], "starts_relaxed": {"by DFT": 9}, "in_ωB97X-D3(BJ)": {"parts": [{"part": "Nb", "count": 1, "Hirshfeld_charge_e": 0.96, "Hirshfeld_spin": 2.98}, {"part": "Br", "count": 1, "distances_Å": {"Nb–Br": 2.324}, "Hirshfeld_charge_e": 0.04, "Hirshfeld_spin": 0.02}], "zero_point_energy_eV": 0.021, "harmonic_wavenumbers_cm⁻¹": "342", "atoms_Å": "Nb 0.000 0.000 0.000; Br -1.368 -1.813 -0.494"}}, {"species": "NbBr⁻", "spin": "sextet", "⟨S²⟩_in_ωB97M-V": 8.76, "spins_relaxed": ["doublet", "quartet", "sextet"], "electronic_energies_of_other_low_spins_over_this_one_eV": {"quartet": {"ωB97M-V": 0.08, "PBE0-D3(BJ)": 0.45, "r²SCAN-D4": 0.44, "B2GP-PLYP-D3(BJ)": 0.08}}, "starts_relaxed": {"by DFT": 12}, "in_ωB97X-D3(BJ)": {"parts": [{"part": "Nb", "count": 1, "Hirshfeld_charge_e": -0.51, "Hirshfeld_spin": 4.88}, {"part": "Br", "count": 1, "distances_Å": {"Nb–Br": 2.602}, "Hirshfeld_charge_e": -0.49, "Hirshfeld_spin": 0.12}], "zero_point_energy_eV": 0.013, "harmonic_wavenumbers_cm⁻¹": "202", "atoms_Å": "Nb 0.000 0.000 0.000; Br -1.523 -2.041 -0.532"}}], "notes_on_the_results": {"doubts": ["The spin–orbit shift, which is only rough for a transition metal's ions, is 0.18 eV for e⁻ + NbBr → Nb + Br⁺ + 2 e⁻ (and over 0.1 eV for 3 more thresholds).", "The quartet of NbBr⁻ lies too close to its sextet to be sure of its spin."]}, "run_times": ["ωB97X-D3(BJ) relaxations of a neutral species, with its vibrations, and its single points in four functionals and with spin–orbit coupling, and its ions at that structure, its Hartree–Fock orbitals and its dipole in small fields, in PySCF, 3 runs (1 to 2 atoms): 18 to 318 s each on 4 vCPUs (AMD EPYC, Intel Xeon).", "CCSD(T) in a quadruple-zeta basis, in PySCF, 9 runs (1 to 2 atoms): 13 to 265 s each on 4 vCPUs (AMD EPYC, Intel Xeon).", "ωB97X-D3(BJ) relaxations of a cation, with its vibrations, and its single points in four functionals and with spin–orbit coupling, in PySCF, 3 runs (1 to 2 atoms): 17 to 188 s each on 4 vCPUs (AMD EPYC).", "ωB97X-D3(BJ) relaxations of an anion, with its vibrations, and its single points in four functionals and with spin–orbit coupling, in PySCF, 3 runs (1 to 2 atoms): 22 to 384 s each on 4 vCPUs (AMD EPYC)."]}